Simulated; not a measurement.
{"formula": "Cs2LiScCl6", "space_group": "R-3m", "property": "point defect", "of": {"defect": "interstitial Cl"}, "method": {"name": "r²SCAN+rVV10 supercell at one k-point, searched from several starting structures in PBEsol, corrected for its size, and set against HSE06's band edges", "program": "VASP 6.6.1, with our DFT code for the band edges and the permittivity, and pydefect 0.10.1 for the correction"}, "notes": ["Charges from +1 to −1 were calculated, in a supercell of 60 atoms whose images lie 12.5 Å apart. There, at one mean-value k-point, away from Γ, VASP relaxed nine defect structures with PBEsol, and then, with r²SCAN+rVV10, the best at each charge that the defect held. A relaxation stops, often at its first step in the second functional, once it is predicted to gain under 4 meV more in the first or 8 meV in the second, and that gain is counted. One that runs out of steps may have up to 50 meV left. The size correction (after Kumagai and Oba) uses a static permittivity of 7.4 to 8.5 by axis.", "The remaining notes are on the crystal's structure and ground state.", "The gap of a halide in r²SCAN+rVV10 is typically 25 to 35% too narrow, by our tests."], "structure": {"cell": {"a": 7.224, "c": 35.647}, "sites": [["Cs", "6c", 0, 0, 0.1261], ["Cs", "6c", 0, 0, 0.2893], ["Li", "6c", 0, 0, 0.4109], ["Sc", "3a", 0, 0, 0], ["Sc", "3b", 0, 0, 0.5], ["Cl", "18h", 0.1588, 0.8412, 0.4583], ["Cl", "18h", 0.1627, 0.8373, 0.0401]], "relaxed_in": "r²SCAN+rVV10", "starting_structure": "a measured one from the Crystallography Open Database"}, "values": {"host_band_gap_eV": 5.41, "stable_charges": [1, -1], "transition_levels": [{"charges": "+1/-1", "above_valence_band_eV": 2.04, "below_conduction_band_eV": 3.37}], "formation_energy_with_fermi_level_at_valence_band_top_eV": {"+1": 0.63, "0": 2.78, "-1": 4.72}, "formation_energy_with_fermi_level_in_mid_gap_eV": 2.01, "growth_for_these_energies": {"favours_the_defect": "most", "chemical_potentials_from_elements_at_0_K_eV": {"Cl": -1.2}, "in_equilibrium_with": ["Cl₂ gas at 1000 K and 1 bar"]}, "opposite_growth": {"chemical_potentials_from_elements_at_0_K_eV": {"Cl": -3.69}, "in_equilibrium_with": ["elemental Sc", "solid CsCl from the Materials Project", "solid Cs₃Li₂Cl₅ from the Materials Project"], "adds_to_formation_energy_eV": 2.49}, "capture_of_a_carrier": {"charge_before": 0, "captures": "electron", "zero_phonon_line_eV": 3.47, "relaxation_energy_eV": 1.39, "mean_phonon_energy_meV": 30, "huang_rhys_factor": 45.5, "classical_barrier_to_nonradiative_capture_eV": 0.79, "emission_peak_if_radiative_eV": 2.09, "emission_width_at_300_K_eV": 0.66}}, "ground_state": {"method": "r²SCAN+rVV10", "program": "our DFT code", "energy_above_hull_meV_per_atom": 0, "magnetic_order": "none"}, "notes_on_the_results": {"notes": ["Aligned by the mean electrostatic potential, HSE06's valence-band top lies 0.57 eV below r²SCAN+rVV10's, and its conduction-band bottom 0.54 eV above r²SCAN+rVV10's, whose gap is 4.31 eV with the supercell's settings. Unless it is said below, a deep level stays put while those edges move, so its depth changes by that edge's shift.", "The level (+1/−1) takes more than one electron at once (negative U), and there the charge 0 lies 0.11 eV higher.", "At a charge of −1, it has 2 Li at 2.45 to 3.13 Å, 1 Sc at 2.59 Å, 2 Cl at 2.98 Å and 2 Cs at 3.14 Å, and one Cl atom has moved 1.1 Å away from it. At a charge of +1, it has 2 Cl at 2.25 Å.", "From its element at 0 K, whatever else that would form, it costs 1.20 eV less.", "At a charge of 0 the defect can capture an electron from the conduction-band bottom, which frees 3.47 eV. The atoms then move, by 5.3 amu^½ Å in mass-weighted distance, and give 1.39 eV to phonons, so the emission peaks at 2.09 eV. Of that relaxation, 0.37 eV is the correction for the cell's size, mostly for the ions' polarisation beyond it. The motion and its forces are only those within the cell. By the forces that set off that motion, the phonons' mean energy is 30 meV, and so the Huang–Rhys factor is 45. That makes the band 0.48 eV wide at half its height in the cold, and 0.66 eV at 300 K. The two states' parabolas cross 0.79 eV up, which is the classical barrier to capture without light. Any error in HSE06's gap passes into these energies. This capture is at the level (0/−1), 1.94 eV above the valence-band top and 3.47 eV below the conduction-band bottom. That isn't among the levels above, since the state at a charge of 0 misses being stable by 0.11 eV where it comes nearest. In that state, with one unpaired electron and 76% of the atoms' spin on two Cl, it has 1 Sc at 2.52 Å, 2 Cl at 2.59 to 2.73 Å and 2 Cs at 3.18 Å, and one Cl atom has moved 0.9 Å away from it. Stiff modes rule the phonons' mean energy, so the Huang–Rhys factor is a lower bound. The electron is taken from its band's edge, though by this method it first traps itself in this crystal, by 0.75 eV, which would lower the zero-phonon line by as much. In our tests in GaN, this method's emission peaks were 0.15 to 0.9 eV too low.", "Cl₂ is taken as no richer than at 1000 K and 1 bar, and all else is at 0 K. With the Fermi level less than 0.70 eV below the conduction-band bottom its energy is below zero, so it would form until it had pushed the Fermi level back.", "Each charge's spin was chosen at a k-point that splits degenerate levels, and in PBEsol unless another came close there, so a higher one may be the true one. Only its likeliest places were calculated, so a lower one may have been missed. Only the nearest neighbours are listed, so longer bonds may be left out. HSE06 often makes so wide a gap too narrow, by a few tenths of an eV or, in the widest, by over 2 eV, so levels may lie further from one edge or both than is given, and one just inside the true gap may be missed. The edges' error also passes into the formation energies of charged states, and of those with a shallow or localised carrier."], "on_the_method": {"known_error": "This sort of defect wasn't checked systematically, but donors' levels deeper than 0.1 eV were 0.4 eV from measured ones on average, and anion vacancies' 0.6 eV; formation energies were 0.5 eV off for Schottky and Frenkel pairs, nearly all in halides, and a like calculation of neutral oxygen vacancies was 0.8 eV off."}}, "run_times": {"this_property": ["Our DFT code, r²SCAN single point, 2 runs (20 atoms): 8 s (25 k-points) and 22 s (108 k-points) on 4 vCPUs (AMD EPYC).", "Our DFT code, r²SCAN single point with band energies (20 atoms, 25 k-points, bands at 26 k-points): 11 s on 16 vCPUs (AMD EPYC).", "Our DFT code, r²SCAN single point with band energies (20 atoms, 25 k-points, bands at 3 k-points): 10 s on 4 vCPUs (AMD EPYC).", "Our DFT code, HSE06 single point (20 atoms, 16 k-points): 31 s on 16 vCPUs (AMD EPYC).", "Our DFT code, r²SCAN single point with band energies (20 atoms, 32 k-points, bands at 4 k-points): 24 s on 4 vCPUs (Intel Xeon).", "Our DFT code, r²SCAN DFPT Γ-point phonons, permittivity and Born charges with their ground state (20 atoms, 25 k-points, further k-points of its own for the field's response): 31 s on 16 vCPUs (AMD EPYC).", "pydefect, finite-size charge corrections, 11 runs: 2 to 3 s each on 4 vCPUs (AMD EPYC), summing to 29 s.", "Its runs, timed or not, include those on the perfect crystal, and any on an element, but not those behind its hull of competing phases."]}}